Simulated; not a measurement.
{"formula": "Fe3PdN", "space_group": "Pm-3m", "property": "surface energy and work function", "of": {"face": "(1 1 0)", "termination": "half a plane of Fe, with FePdN at 1.36 Å beneath it as cut"}, "method": {"name": "r²SCAN on a slab", "program": "dft", "known_error": "In our r²SCAN tests on four faces of Fe and Ni, work functions were 0.25 to 1.0 eV too low, and Fe's mean surface energy matched measurement; other magnets' are untested."}, "notes": ["The slab was started in the crystal's magnetic order, and no other was tried at the face.", "The surface stress is rough: in our test on one face of a metal, it went from 0.8 to 1.9 N/m with the mesh and the thickness.", "The moments are sizes, for each element's outermost atoms, however deep those lie. Each is within a sphere whose radius is about 0.4 of its atom's shortest bond, so a change in that bond at the face changes the value by that alone.", "The cut leaves half of one plane on each side, and a face that ends in a whole plane can have very different values.", "The cut breaks 28.7 Fe–Fe (2.72 Å), 28.7 Fe–Pd (2.72 Å) and 9.6 Fe–N (1.92 Å) bonds per nm², for the two new faces together.", "The slab is bare and stoichiometric. A learned potential (PET-OMat) chose its cut and starting positions, from which r²SCAN relaxed it. A reconstruction may have been missed, and no other thickness was tried.", "The remaining notes are on the crystal's structure and ground state.", "r²SCAN can give a metal moments that are too large, or that the real one lacks, and can choose the wrong order."], "structure": {"cell": {"a": 3.846}, "sites": [["Fe", "3c", 0, 0.5, 0.5], ["Pd", "1a", 0, 0, 0], ["N", "1b", 0.5, 0.5, 0.5]], "relaxed_in": "r²SCAN", "starting_structure": "a calculated one from the Materials Project", "slab": {"atoms": 40, "thickness_A": 10.9, "surface_cell": {"a": 5.44, "b": 7.69, "gamma": 90.0}}}, "values": {"surface_energy_J_per_m2": 2.1, "work_function_eV": 4.24, "tensile_surface_stress_averaged_over_directions_N_per_m": 0.3, "outer_atoms_move_out_from_slab_middle_A": {"Fe": -0.2}, "moment_within_spheres_of_topmost_atoms_μB": {"Fe": 2.87, "Pd": 0.44}, "their_moment_within_spheres_in_the_crystal_μB": {"Fe": 2.7, "Pd": 0.37}}, "ground_state": {"method": "r²SCAN", "program": "dft", "energy_above_hull_meV_per_atom": 0, "magnetic_order": "ferromagnetic"}, "notes_on_the_results": {"notes": ["Another cut of this face gives 2.07 J/m², as the mean of its two sides."]}, "run_times": {"this_property": ["The learned potential PET-OMat, first guess at the structure, which DFT may not use (5 atoms): 10 s on 4 vCPUs (Intel Xeon).", "The learned potential PET-OMat, screening and relaxations of candidate slabs, 3 runs (at most 96 atoms): from 28 s (1 face) to 1.9 min (7 faces) on 16 vCPUs, summing to 2.9 min.", "r²SCAN relaxation in a fixed cell, 6 runs (spin-polarised, cell with vacuum): from 29 s (15 atoms, 100 k-points, 5 steps) to 2.9 min (50 atoms, 28 k-points, 7 steps) on 16 vCPUs (AMD EPYC), summing to 9.6 min.", "r²SCAN single point, 9 runs (spin-polarised): from 27 s (15 atoms, 225 k-points, cell with vacuum) to 2.6 min (40 atoms, 80 k-points, cell with vacuum) on 16 vCPUs (AMD EPYC), summing to 11 min.", "r²SCAN single point, 3 runs (5 atoms, spin-polarised): from 26 s (3,825 k-points) to 78 s (3,600 k-points) on 4 vCPUs (AMD EPYC), summing to 2.3 min.", "Together these used 6.5 vCPU-hours.", "These runs were for 6 cuts of its faces together."]}}